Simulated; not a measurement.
{"film": "amorphous Ga–Zn oxide (Ga:Zn = 1:5)", "defect": "one H in an oxygen vacancy", "method": "Plane-wave PAW DFT in VASP 6.6.1, with the potentials In_d, Ga_d_GW, Zn, O and H, at 450 eV, in a periodic amorphous cell of about 72 metal atoms, made self-consistent at the one k-point (¼, ¼, ¼). Each run begins with a rough one in PBEsol, which in a charged cell gives a BRMIX warning, as it starts from neutral atoms. Every run is a single point at a structure that r²SCAN relaxed in our DFT code, in a cell that a learned potential had quenched. A defect's structure is a minimum from a search about one site. It needn't be the lowest there, nor its charge the stable one. The cell has one defect for about 100 O, and a uniform background cancels any charge. Its O are matched to the perfect film's by the least movement, which also names any vacant site, and a distance from the defect is from the nearest of that site and its H. r²SCAN and LAK are meta-GGAs, and HSE06 is a screened hybrid. A quadrupole coupling, as NMR sees it, is C_Q = eQV_zz/h, where V_zz is the largest principal value in size of the electric field gradient at the nucleus, with the atoms at rest and no spin. η is that tensor's asymmetry, from 0 to 1, and near 1 the sign of C_Q means little. Q is 2.85783 for ²H, −25.58 for ¹⁷O, 772 for ¹¹⁵In, 107 for ⁷¹Ga and 122 for ⁶⁷Zn, in mb (Pyykkö, Mol. Phys. 116, 1328, 2018), the last good to 8%. The cores are frozen, so their polarisation is left out. The atoms described are any H, any hydroxyl's O, the nearest metal to any H on metal and, where electrons are trapped, the nearby metal or pair of metals whose spheres gain most s electrons in r²SCAN. Beside an H, those must also match the metals that hold the electrons in our DFT code. If that leaves no O or no metal, the most changed one is added, which is that within 4 Å whose 1s level the defect moves most, up or down. In, Ga and Zn count as bonded to O within 2.65, 2.35 and 2.5 Å, and to H within 2.45, 2.2 and 2.25, and H to O within 1.3.", "film's_making": "The film is modelled by 7 cubic, periodic and stoichiometric cells of 150 atoms, with no surface and no hydrogen of their own. A learned potential cooled each from a melt, at 30 K/ps from 1,900 to 700 K, at no pressure. Most compositions were cooled more slowly, but those like this one then tend to crystallise. 1 more of this film's cells was dropped for beginning to crystallise. r²SCAN relaxed the cells to zero pressure, though a cube keeps a shear stress of about 1 GPa, and aged them: it put a vacancy (neutral, and +2) or a proton at each O, or a hydride beside each metal atom, relaxed, undid that and relaxed again, and kept any form that was over 0.04 eV lower with no O–O or metal–metal bond. A wider search can still find lower ones. A sputtered or ALD film isn't made so, and its structure may differ.", "known_errors": "Against PySCF's r²SCAN with all electrons in 11 small molecules, the gradients at In, Ga and Zn were on average 10 to 12% too small with the usual potentials, and 2 to 4% with semicore ones, which free the next s and p shells. With either they were about 4% too small at O, and 3% too large at H. In four cells of amorphous InGaZnO₄, semicore potentials raised In's by 10%, Ga's by 9% and Zn's by 4%. No value here is corrected for that. In five defects' cells with the usual potentials, a cutoff of 600 eV or four k-points moved an element's in r²SCAN by under 1% on average. No larger cell was tried, and no second code has repeated a film.", "lab_check": "Against seven measured couplings of Zn, Ga and O in crystalline oxides and hydroxides, r²SCAN's median miss was 20%, which misses our bar of 15%, LAK's 20% and HSE06's 18%. r²SCAN's were 20 to 26% too small at three Ga, 43% at the one Zn, and up to 17% too large at three O. With semicore potentials, which we tried afterwards, its median miss was 18%. We found none at In or H, or in a film.", "series": "Quadrupole couplings: single H atoms in oxygen vacancies in amorphous Ga–Zn oxide (Ga:Zn = 1:5)", "cell": {"name": "cell 3, site 90", "atoms_with_no_defect": "Ga12 Zn60 O78", "side_Å": 12.41, "film's_density_g/cm³": 5.27}, "charge": "−1", "hydrogen_is": "H on metal", "metals_about_the_vacant_site_in_the_perfect_film": "Zn4", "atoms_within_4_Å_of_the_defect_or_described_below,_by_their_numbers_in_this_cell,_xyz_in_Å": "the vacant site: 0.29 1.53 1.85; H 149: 0.00 0.00 0.00; Zn 45: 1.06 1.24 0.46; Zn 38: 0.21 3.12 2.12; Zn 22: -1.31 1.20 1.00; Zn 49: -1.69 -1.02 -0.57; Zn 58: 0.63 1.28 4.10; O 76: -0.48 -0.52 -2.39; Ga 2: -0.64 1.32 -2.07; O 116: -2.07 1.18 -0.91; O 127: -1.96 -0.55 1.53; O 117: -2.16 2.69 1.87; Zn 19: 0.76 -1.94 -1.77; O 124: 0.80 2.24 -1.40; O 109: -0.24 3.04 4.15; O 126: 2.46 0.82 3.47; O 119: 2.70 0.24 0.71; O 113: -0.55 -2.78 -0.53; O 85: 0.79 -1.96 2.22; O 79: -0.32 4.35 0.56; Zn 13: 2.31 -0.85 2.32; Zn 44: 3.45 1.71 1.93; Ga 0: -0.84 -1.40 2.77; O 128: 2.86 3.22 0.79; O 141: -0.43 -0.48 4.38; O 131: 2.53 -1.93 -1.10; Zn 39: 1.49 3.88 -0.45; Zn 71: 0.63 -3.37 0.95; O 107: 1.39 4.77 2.92; Ga 1: 3.63 -0.54 -0.71; Zn 55: -2.27 4.26 0.75", "about_this_form": ["This form is a minimum in r²SCAN, but not in HSE06. Relaxing it in HSE06 in our DFT code led to another structure, with a move of 0.8 Å and a formation energy about 0.2 eV lower. All values here, HSE06's included, are at r²SCAN's structure.", "A wider search in r²SCAN has since found a lower form at this site and charge.", "In r²SCAN this form's highest filled level lies over the conduction edge or within 0.3 eV of it, so in a larger cell the band may take its electrons.", "Its H is bonded as at charge +1, and metals nearby trap the two further electrons. Except in Ga-rich films with no In, such forms nearly always lie over their site's form at +1 in HSE06, even with the Fermi level at the conduction edge."], "nuclei": [{"nucleus": "²H of atom 149", "is": "an H on metal", "neighbours_(and_how_many_O_each_metal_has)": "Zn at 1.70 Å (2 O), Zn at 2.04 Å (3 O), Zn at 2.05 Å (5 O); nearest O at 2.50 and 2.55 Å", "C_Q_MHz": {"r²SCAN": 0.043, "LAK": 0.045, "HSE06": 0.045}, "η": {"r²SCAN": 0.19, "LAK": 0.2, "HSE06": 0.22}}, {"nucleus": "¹⁷O of atom 76", "is": "the most changed O within 4 Å", "neighbours_(and_how_many_O_each_metal_has)": "Ga at 1.88 Å (4 O), Zn at 1.95 Å (4 O), Zn at 1.99 Å (4 O), Zn at 2.24 Å (5 O)", "from_the_defect_Å": 2.49, "in_the_perfect_film": "Ga at 1.89 Å (4 O), Zn at 2.00 Å (4 O), Zn at 2.03 Å (4 O), Zn at 2.11 Å (5 O)", "moved_from_there_Å": 0.16, "in_the_perfect_film_in_r²SCAN": {"C_Q_MHz": -2.78, "η": 0.62}, "C_Q_MHz": {"r²SCAN": -3.37, "LAK": -3.19, "HSE06": -3.52}, "η": {"r²SCAN": 0.56, "LAK": 0.49, "HSE06": 0.57}}, {"nucleus": "⁶⁷Zn of atom 45", "is": "the nearest metal to an H on metal", "neighbours": "O at 1.94 and 2.13 Å; H at 1.70 Å; nearest metal Zn at 2.43 Å", "from_the_defect_Å": 1.61, "in_the_perfect_film": "O at 1.89, 1.93, 1.95 and 2.11 Å; nearest metal Zn at 2.66 Å", "moved_from_there_Å": 0.49, "in_the_perfect_film_in_r²SCAN": {"C_Q_MHz": 25.6, "η": 0.4}, "C_Q_MHz": {"r²SCAN": 15.8, "LAK": 16.3, "HSE06": 17.1}, "η": {"r²SCAN": 0.64, "LAK": 0.63, "HSE06": 0.54}}, {"nucleus": "⁶⁷Zn of atom 38", "is": "a metal with a share of the trapped electrons", "neighbours": "O at 2.05, 2.08, 2.18 and 2.42 Å; nearest metal Zn at 2.65 Å", "from_the_defect_Å": 1.62, "in_the_perfect_film": "O at 1.99, 1.99, 2.01, 2.07 and 2.25 Å; nearest metal Zn at 2.81 Å", "moved_from_there_Å": 0.43, "s_electrons_gained_in_r²SCAN": 0.07, "in_the_perfect_film_in_r²SCAN": {"C_Q_MHz": 25.0, "η": 0.34}, "C_Q_MHz": {"r²SCAN": 19.1, "LAK": 20.0, "HSE06": 20.1}, "η": {"r²SCAN": 0.03, "LAK": 0.07, "HSE06": 0.12}}], "other_atoms_within_4_Å": {"columns": "the atom (and its neighbours), its distance from the defect in Å, C_Q in MHz in the perfect film in r²SCAN, the same here in r²SCAN, LAK and HSE06, and η here in r²SCAN", "rows": ["Zn 22 (3 O and 1 H, was 4 O) 1.84 24.0 -16.8 -16.8 -17.6 0.53", "Zn 49 (5 O and 1 H, was 5 O) 2.05 -10.4 9.5 9.9 10.0 0.96", "Zn 58 (4 O, was 5 O) 2.29 9.0 16.9 17.3 17.2 0.85", "Ga 2 (4 O) 2.54 -12.7 -14.5 -14.4 -15.1 0.48", "O 116 (GaZn3) 2.55 3.26 2.63 2.44 2.80 0.33", "O 127 (GaZn3) 2.55 2.53 3.34 3.06 3.47 0.60", "O 117 (Zn4) 2.71 2.56 3.44 3.21 3.48 0.67", "Zn 19 (4 O) 2.74 -21.1 24.8 25.1 -25.2 0.96", "O 124 (GaZn3) 2.76 5.17 4.82 4.49 5.02 0.36", "O 109 (GaZn3) 2.80 2.01 -2.74 -2.53 -2.75 0.94", "O 126 (Zn4) 2.80 -1.97 -2.29 -2.21 -2.31 0.52", "O 119 (GaZn3) 2.81 3.15 -3.18 -3.00 -3.28 0.96", "O 113 (Zn4) 2.88 -2.58 -2.07 -1.99 -2.11 0.76", "O 85 (GaZn2) 3.06 4.52 4.73 4.30 4.93 0.22", "O 79 (GaZn3) 3.16 2.40 3.34 3.03 3.49 0.69", "Zn 13 (4 O) 3.16 15.3 17.2 17.5 17.6 0.73", "Zn 44 (5 O) 3.17 -20.2 -9.2 -9.5 -9.6 0.65", "Ga 0 (4 O) 3.22 -14.6 -14.6 -14.6 -15.3 0.13", "O 128 (Zn4, was Zn5) 3.25 2.49 2.28 -2.17 -2.37 0.98", "O 141 (GaZn3) 3.31 2.69 2.65 2.33 2.79 0.33", "O 131 (GaZn2) 3.36 -4.15 -4.18 -3.87 -4.41 0.89", "Zn 39 (5 O) 3.50 13.7 6.7 7.0 6.7 0.43", "Zn 71 (4 O) 3.56 27.1 27.7 28.2 28.1 0.15", "O 107 (GaZn3) 3.58 -2.48 -2.55 -2.44 -2.67 0.30", "Ga 1 (4 O) 3.74 22.2 21.9 21.9 22.7 0.76", "Zn 55 (4 O) 3.90 14.0 -14.2 -14.4 -14.8 0.73"]}, "run_times": ["r²SCAN ground state, with core levels and field gradients, in VASP, 2 runs (150 atoms): 329 to 406 s each on 16 vCPUs (AMD EPYC, Intel Xeon).", "LAK ground state, with core levels and field gradients, in VASP (150 atoms): 688 s on 16 vCPUs (Intel Xeon).", "HSE06 ground state, with core levels and field gradients, in VASP (150 atoms): 4,079 s on 16 vCPUs (AMD EPYC)."]}